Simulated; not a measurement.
{"formula": "CoRh5Ir2", "space_group": "I4/mmm", "property": "magnetic ground state among collinear orders", "method": {"name": "r²SCAN", "program": "dft", "known_error": "On metals of V to Ni other than oxides and halides in our tests, it told rightly whether a magnet has a net moment or is an antiferromagnet in 82 of 96, made strong magnets' net moments 14% too large on average, and gave moments to 13 of 22 that have no magnetic order. Its competing phases and elements may have used any of our builds. Put on one zero, their energies agreed within 0.13 meV per atom in nine of ten, but about one magnetic run in fifty ended in another state."}, "notes": ["The moments are spins alone, and a site's is that within a sphere whose radius is about 0.4 of its atom's shortest bond.", "A label such as Rh2 counts that element's sites, in the structure's order.", "The values with spin–orbit coupling rest on a further run, with no atom moved and the spins started along c. All the others leave it out.", "r²SCAN puts the magnetic metals Cr, Fe and Co too low in energy beside many of their compounds, so one that has been made can seem unstable, most of all where that element is among its competing phases.", "Plain r²SCAN's moments in the antiferromagnetic metals that we tested were about right where the measured ones are large, but 1 to 2 μB too high where those are about 2 μB or less. Plain r²SCAN also gives moments, small or large, to many metals that have no magnetic order."], "caution": "Some of these results are doubtful; see the notes after them.", "structure": {"cell": {"a": 3.797, "c": 15.084}, "sites": [["Co", "2a", 0, 0, 0], ["Rh", "2b", 0, 0, 0.5], ["Rh", "8g", 0, 0.5, 0.1238], ["Ir", "4e", 0, 0, 0.2493]], "relaxed_in": "r²SCAN", "starting_structure": "a calculated one from the Alexandria database"}, "values": {"magnetic_order": "antiferromagnetic", "kind_of_order_is_decided_in_this_method": true, "net_moment_μB_per_formula_unit": 0.0, "site_moments_μB": {"Co": [2.18, -2.18], "Rh2": [0.11, -0.11, 0.01, -0.01]}, "with_spin_orbit": {"sizes_of_spin_moments_μB": {"Co": 2.18}}, "without_it_on_the_same_k_points": {"sizes_of_spin_moments_μB": {"Co": 2.18}}, "list_of_orders": [{"order": "the ground state's order (spins opposed in half of the Co–Co pairs at 3.81 Å and half at 7.99 Å)", "energy_meV_per_magnetic_atom": -27}, {"order": "spins opposed in none of the Co–Co pairs at 3.81 Å and all at 7.99 Å", "energy_meV_per_magnetic_atom": -2.5}, {"order": "parallel spins", "energy_meV_per_magnetic_atom": 0}, {"order": "spins opposed in all of the Co–Co pairs at 3.81 Å and half at 7.99 Å", "energy_meV_per_magnetic_atom": 64}]}, "ground_state": {"method": "r²SCAN", "program": "dft", "energy_above_hull_meV_per_atom": 38}, "notes_on_the_results": {"notes": ["By their coarse meshes of k-points, the list's energies can be several meV off.", "Spins are opposed in half of the Co–Co pairs at 3.80 Å and in all at 5.37 Å. The spins form alternating (101) layers, 3.7 Å apart.", "This is the lowest state found from six collinear starts. The list's distances and energies, per Co, are from rougher runs with fewer k-points, on the structure relaxed from parallel spins. With the two compared states relaxed and with the full k-points, this state lies 32 meV per Co below parallel spins. The list leaves out the state without moments, which lies at +513."]}}